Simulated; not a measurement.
{"subject": "A step of wet etching: the Si–O bond of Si(CH₃)(OH)₂–OSiH₃, attacked in water by HF, with 2 further water molecules", "context": "The cluster is a free molecule that stands for one site of a low-k organosilicate, with no lattice to hold it. The etchant is met in dilute HF. Clusters and etchants are crossed systematically, so this needn't be a workable etch, and one step's rate isn't a film's etch rate.", "cluster_smiles": "C[Si:1](O)(O)[O:2][SiH3]", "etchant_smiles": "[FH:3]", "numbered_atoms": "1 is the centre, 2 leaves it, and 3 or an atom like it attacks. Protons on N, O, S and halogens are free to move, so the names are of the starting forms.", "total_charge": 0, "method": {"search": "A learned potential (OrbMol-v2), with a correction for the solvent that we fitted to DFT, searched at random for the complexes, intermediates and saddles, with protons passing directly or by way of the other molecules. It kept only paths on which the named etchant breaks the named bond, though a water may bind the centre too, and which leave the cluster's other bonds whole. So an attack by another of the molecules, on another bond or on a capping group may be faster. Most of that search ran on a quicker network that we taught to copy the potential, which then refined the lowest. All structures are closed shells, so no path by way of radicals, or of the solid's own electrons and holes, was searched.", "structures_and_vibrations": "B3LYP-D4 in PySCF, in a C-PCM continuum of water with SMD's radii (but at least 2 Å for metals), then converged the lowest candidates, followed each saddle downhill to both its ends by relaxations in short steps, and gave the vibrations, by differences of its forces. Its basis is def2-SVP on H to F, and def2-TZVP on heavier atoms without the main groups' f functions, with diffuse functions on N, chalcogens and halogens. Every structure, vibration and energy here is from DFT or beyond. ", "energies": "Final energies are single points by PySCF, in the def2-TZVPD basis with density fitting, in SMD's continuum of water at 25 °C, with SMD18's radii for Br and I and at least 2 Å for each metal. Elements past Kr have def2's scalar-relativistic core potentials, and there is no other relativity, no spin–orbit coupling and no counterpoise correction. The second continuum is C-PCM, with 1.2 times the van der Waals radii (1.32 Å for H, and at least 2.4 Å for metals) and no surface tensions. The values in a vacuum are on the same structures. There most ions with two or more negative charges don't bind their last electrons, which only the basis holds in. CCSD(T) is a composite estimate of its basis limit in a vacuum, with ωB97M-V's solvation energy added: Hartree–Fock in quadruple zeta, MP2's correlation extrapolated from triple and quadruple zeta (both by PySCF), and Psi4's DLPNO-CCSD(T) less its local MP2 in triple zeta, with its normal cut-offs, but for a tight one on pairs and looser ones on triples. The bases are jun-cc-pV(n+d)Z for H, B to F and Al to Cl, cc-pwCVnZ for the d block, and aug-cc-pwCVnZ less its highest diffuse shell for the heavier p block, with core potentials from Cu on. The d block's outer cores and the heavier p block's d shells are correlated, and other cores are frozen. On 14 small reactions of ours, the local approximation was 0.014 eV (0.6% of their mean size) from canonical CCSD(T) on average, and at most 0.04 eV (3%), and bound every complex a little too weakly. ωB97M-V was repeated in def2-QZVPPD, as a check of the basis. Psi4 repeated ωB97M-V as a second code, with PCMSolver's IEF-PCM on the same spheres, in the median of five tilings. It began from PySCF's orbitals in a small basis, and took from PySCF SMD's surface tensions and any core potentials' integrals.", "charges_and_bond_orders": "Charges, Wiberg's bond orders (both in intrinsic atomic orbitals) and frontier levels are ωB97M-V's in SMD. Atoms are numbered by their lines in that point's own structure, and angles are in degrees.", "free_energies": "A free energy adds to each method's energy the zero-point and thermal terms of a rigid rotor and harmonic oscillator, with Grimme's free-rotor entropy for soft modes, at 1 mol/L. Each state is the lowest arrangement that was found for it, with no symmetry number or entropy of conformers, so values are for one bond. Changes of conformer and of hydrogen bonds, the moves of protons away from an intermediate's centre or within the reactants' and products' complexes, and a metal's uptake of water are all taken to be fast.", "barriers_and_rates": "The barrier is the largest rise in free energy along the path, from the separate reactants, their complex, or any intermediate that is reached before that rise's top. B3LYP-D4, with estimated thermal terms, judges which minima off the path are so reached. But where such a minimum seemed deep enough to raise the barrier, and its way in lay within about 30 kJ/mol of that top, ωB97M-V at 25 °C settles it for all methods. Every method's barrier is along the path that is lowest by ωB97M-V, which needn't be its own lowest. Rates are Eyring's, with no tunnelling or recrossing. The continuum is that of pure water at 25 °C at every temperature, which is a rough stand-in for a hot or concentrated bath, and its own entropy is counted in the energy. Bringing molecules together costs a gas's entropy here, so a barrier from the separate reactants probably grows too fast with temperature, by roughly 15 kJ/mol in 100 K, and these rates give no reliable activation energy."}, "known_errors": "These calculations missed their check against measurements, in every method. On 31 measured rates of molecules in water, ωB97M-V's barriers are 13 kJ/mol (17%) off on average, which is over a hundredfold in rate. It orders 49 of 53 clearly different pairs of molecules' rates rightly, but its differences are about as far off as the measured ones are large. Against 19 etch rates of Si, Ge and their compounds, each taken as one site's barrier, it's 27 kJ/mol (30%) off, and orders only 16 of 21 clear pairs rightly, so it doesn't predict selectivities. Its 22 activation energies are 30 kJ/mol (51%) too low on average. No molecule tested an oxidation, fluoride's attack on Si, or any bond of Si or Ge but Si–O, and nothing tested HfO₂, ZrO₂, a low-k film or any III–V compound but AlN. For Si–O bonds, ωB97M-V's barriers are 13 kJ/mol (19%) too high on average for four methylsiloxanes with H₃O⁺ and OH⁻, but 30 (30%) too low against six etch rates of silica. In our own tests, three new searches in place of the one, with an earlier and less thorough way of following them up, moved 102 barriers by 4 kJ/mol (6%) on average, 13 of them by over 10, and by at most 26. Converging and vibrating the structures again in a triple-zeta basis on every atom moved 21 smaller cases' barriers by 1.2 kJ/mol (1.4%) on average, and by at most 4. The forces leave out the grid's response. Adding it, on a finer grid, moved 34 structures' free energies by 0.3 kJ/mol on average (0.4% of a typical barrier), and by at most 3.", "separate_reactants": {"about": "The zero of every level is the cluster alone at 1 mol/L, and the etchant together with its waters at 1 mol/L, each in the continuum.", "cluster": {"centre": "Si2", "centre's_charge": 1.86, "centre's_neighbours": [{"atoms": "Si2–O5", "group": "O(Si), which leaves", "length_ang": 1.635, "bond_order": 0.72, "charge": -1.02, "hydrogen_bonds_accepted": 0}, {"atoms": "Si2–C1", "group": "CH₃", "length_ang": 1.839, "bond_order": 0.8, "charge": -0.94, "angle_from_the_leaving_atom": 112}, {"atoms": "Si2–O3", "group": "OH", "length_ang": 1.648, "bond_order": 0.75, "charge": -0.91, "hydrogen_bonds_accepted": 0, "angle_from_the_leaving_atom": 110}, {"atoms": "Si2–O4", "group": "OH", "length_ang": 1.653, "bond_order": 0.74, "charge": -0.92, "hydrogen_bonds_accepted": 0, "angle_from_the_leaving_atom": 104}], "highest_filled_eV": -10.98, "lowest_empty_eV": 0.73}, "etchant_with_its_waters": {"molecules": "HF + 2 H₂O", "highest_filled_eV": -11.916}}, "mechanism": "associative: the centre takes a new group, and the bond breaks afterwards", "lowest_path_found": [{"point": "the reactants' complex", "molecules": "Si₂CH₈O₃ + HF + 2 H₂O", "free_energy_at_25_C_kJ_per_mol": {"ωB97M-V": 21.1, "PBE0-D3(BJ)": 15.3, "r²SCAN-D4": 13.1, "LC-ωPBE-D3(BJ)": 20.8, "CCSD(T)": 25.8, "ωB97M-V in C-PCM": 23.0}, "energy_without_thermal_terms_by_ωB97M-V_kJ_per_mol": -34.9, "centre": "Si2", "centre's_charge": 1.85, "centre's_neighbours": [{"atoms": "Si2–O5", "group": "O(Si), which leaves", "length_ang": 1.631, "bond_order": 0.72, "charge": -1.01, "hydrogen_bonds_accepted": 0}, {"atoms": "Si2–C1", "group": "CH₃", "length_ang": 1.839, "bond_order": 0.81, "charge": -0.94, "angle_from_the_leaving_atom": 111}, {"atoms": "Si2–O3", "group": "OH", "length_ang": 1.664, "bond_order": 0.7, "charge": -0.88, "hydrogen_bonds_accepted": 1, "angle_from_the_leaving_atom": 102}, {"atoms": "Si2–O4", "group": "OH", "length_ang": 1.638, "bond_order": 0.78, "charge": -0.93, "hydrogen_bonds_accepted": 0, "angle_from_the_leaving_atom": 111}]}, {"point": "saddle 1", "what": "Between the two ends of its descents, Si2–F7 forms, H20 moves from F7 to O8 and H21 moves from O8 to O9.", "unstable_mode_per_cm": "470i", "that_mode_mostly_changes": ["O9–H21", "O8–H21"], "free_energy_at_25_C_kJ_per_mol": {"ωB97M-V": 69.6, "PBE0-D3(BJ)": 69.1, "r²SCAN-D4": 56.8, "LC-ωPBE-D3(BJ)": 73.4, "CCSD(T)": 79.6, "ωB97M-V in C-PCM": 81.2}, "energy_without_thermal_terms_by_ωB97M-V_kJ_per_mol": 8.1, "centre": "Si2", "centre's_charge": 1.81, "centre's_neighbours": [{"atoms": "Si2–O5", "group": "O(Si), which leaves", "length_ang": 1.742, "bond_order": 0.56, "charge": -1.05, "hydrogen_bonds_accepted": 0}, {"atoms": "Si2–C1", "group": "CH₃", "length_ang": 1.872, "bond_order": 0.76, "charge": -0.93, "angle_from_the_leaving_atom": 98}, {"atoms": "Si2–O3", "group": "OH", "length_ang": 1.682, "bond_order": 0.71, "charge": -0.91, "hydrogen_bonds_accepted": 0, "angle_from_the_leaving_atom": 92}, {"atoms": "Si2–O4", "group": "OH", "length_ang": 1.708, "bond_order": 0.65, "charge": -0.86, "hydrogen_bonds_accepted": 1, "angle_from_the_leaving_atom": 91}, {"atoms": "Si2–F7", "group": "F", "length_ang": 1.871, "bond_order": 0.36, "charge": -0.63, "hydrogen_bonds_accepted": 1, "angle_from_the_leaving_atom": 173}], "other_changing_bonds": [{"atoms": "F7–H20", "length_ang": 1.513, "bond_order": 0.15}, {"atoms": "O8–H21", "length_ang": 1.178, "bond_order": 0.45}, {"atoms": "O9–H21", "length_ang": 1.244, "bond_order": 0.39}]}, {"point": "intermediate 1", "what": "an adduct", "molecules": "Si₂CH₈O₃F⁻ + H₃O⁺ + H₂O", "free_energy_at_25_C_kJ_per_mol": {"ωB97M-V": 65.8, "PBE0-D3(BJ)": 66.0, "r²SCAN-D4": 54.8, "LC-ωPBE-D3(BJ)": 68.8, "CCSD(T)": 75.3, "ωB97M-V in C-PCM": 74.8}, "energy_without_thermal_terms_by_ωB97M-V_kJ_per_mol": -0.4, "centre": "Si2", "centre's_charge": 1.82, "centre's_neighbours": [{"atoms": "Si2–O5", "group": "O(Si), which leaves", "length_ang": 1.778, "bond_order": 0.51, "charge": -1.02, "hydrogen_bonds_accepted": 1}, {"atoms": "Si2–C1", "group": "CH₃", "length_ang": 1.871, "bond_order": 0.76, "charge": -0.93, "angle_from_the_leaving_atom": 93}, {"atoms": "Si2–O3", "group": "OH", "length_ang": 1.686, "bond_order": 0.71, "charge": -0.9, "hydrogen_bonds_accepted": 0, "angle_from_the_leaving_atom": 90}, {"atoms": "Si2–O4", "group": "OH", "length_ang": 1.735, "bond_order": 0.6, "charge": -0.81, "hydrogen_bonds_accepted": 1, "angle_from_the_leaving_atom": 88}, {"atoms": "Si2–F7", "group": "F", "length_ang": 1.766, "bond_order": 0.46, "charge": -0.67, "hydrogen_bonds_accepted": 0, "angle_from_the_leaving_atom": 172}]}, {"point": "saddle 2", "what": "Between the two ends of its descents, H20 moves from O8 to O5 and H21 moves from O9 to O8.", "unstable_mode_per_cm": "606i", "that_mode_mostly_changes": ["O8–H21", "O9–H21"], "free_energy_at_25_C_kJ_per_mol": {"ωB97M-V": 67.5, "PBE0-D3(BJ)": 65.5, "r²SCAN-D4": 54.0, "LC-ωPBE-D3(BJ)": 69.5, "CCSD(T)": 78.0, "ωB97M-V in C-PCM": 77.2}, "energy_without_thermal_terms_by_ωB97M-V_kJ_per_mol": 3.4, "centre": "Si2", "centre's_charge": 1.82, "centre's_neighbours": [{"atoms": "Si2–O5", "group": "O(Si), which leaves", "length_ang": 1.805, "bond_order": 0.48, "charge": -1.0, "hydrogen_bonds_accepted": 1}, {"atoms": "Si2–C1", "group": "CH₃", "length_ang": 1.873, "bond_order": 0.76, "charge": -0.93, "angle_from_the_leaving_atom": 92}, {"atoms": "Si2–O3", "group": "OH", "length_ang": 1.686, "bond_order": 0.7, "charge": -0.9, "hydrogen_bonds_accepted": 0, "angle_from_the_leaving_atom": 88}, {"atoms": "Si2–O4", "group": "OH", "length_ang": 1.715, "bond_order": 0.64, "charge": -0.86, "hydrogen_bonds_accepted": 1, "angle_from_the_leaving_atom": 89}, {"atoms": "Si2–F7", "group": "F", "length_ang": 1.769, "bond_order": 0.46, "charge": -0.67, "hydrogen_bonds_accepted": 0, "angle_from_the_leaving_atom": 174}], "other_changing_bonds": [{"atoms": "O5–H20", "length_ang": 1.561, "bond_order": 0.16}, {"atoms": "O8–H20", "length_ang": 1.023, "bond_order": 0.67}, {"atoms": "O8–H21", "length_ang": 1.225, "bond_order": 0.4}, {"atoms": "O9–H21", "length_ang": 1.195, "bond_order": 0.43}]}, {"point": "intermediate 2", "what": "an adduct", "molecules": "Si₂CH₉O₃F + 2 H₂O", "free_energy_at_25_C_kJ_per_mol": {"ωB97M-V": 43.9, "PBE0-D3(BJ)": 48.9, "r²SCAN-D4": 42.0, "LC-ωPBE-D3(BJ)": 50.4, "CCSD(T)": 49.9, "ωB97M-V in C-PCM": 45.3}, "energy_without_thermal_terms_by_ωB97M-V_kJ_per_mol": -19.8, "centre": "Si2", "centre's_charge": 1.84, "centre's_neighbours": [{"atoms": "Si2–O5", "group": "OH(Si), which leaves", "length_ang": 2.031, "bond_order": 0.3, "charge": -0.85, "hydrogen_bonds_accepted": 0}, {"atoms": "Si2–C1", "group": "CH₃", "length_ang": 1.858, "bond_order": 0.79, "charge": -0.93, "angle_from_the_leaving_atom": 88}, {"atoms": "Si2–O3", "group": "OH", "length_ang": 1.668, "bond_order": 0.72, "charge": -0.89, "hydrogen_bonds_accepted": 0, "angle_from_the_leaving_atom": 81}, {"atoms": "Si2–O4", "group": "OH", "length_ang": 1.68, "bond_order": 0.69, "charge": -0.88, "hydrogen_bonds_accepted": 1, "angle_from_the_leaving_atom": 85}, {"atoms": "Si2–F7", "group": "F", "length_ang": 1.7, "bond_order": 0.52, "charge": -0.64, "hydrogen_bonds_accepted": 0, "angle_from_the_leaving_atom": 174}], "imaginary_modes_counted_as_real_per_cm": ["9i"]}, {"point": "saddle 3", "what": "Between the two ends of its descents, Si2–O5 breaks.", "unstable_mode_per_cm": "120i", "that_mode_mostly_changes": ["Si2–O5"], "free_energy_at_25_C_kJ_per_mol": {"ωB97M-V": 43.8, "PBE0-D3(BJ)": 50.3, "r²SCAN-D4": 43.2, "LC-ωPBE-D3(BJ)": 52.6, "CCSD(T)": 49.8, "ωB97M-V in C-PCM": 45.0}, "energy_without_thermal_terms_by_ωB97M-V_kJ_per_mol": -18.8, "note": "By ωB97M-V, with the thermal terms, it lies under a neighbouring minimum, and so is no barrier from that side.", "centre": "Si2", "centre's_charge": 1.86, "centre's_neighbours": [{"atoms": "Si2–O5", "group": "OH(Si), which leaves", "length_ang": 2.261, "bond_order": 0.2, "charge": -0.87, "hydrogen_bonds_accepted": 0}, {"atoms": "Si2–C1", "group": "CH₃", "length_ang": 1.849, "bond_order": 0.81, "charge": -0.93, "angle_from_the_leaving_atom": 84}, {"atoms": "Si2–O3", "group": "OH", "length_ang": 1.669, "bond_order": 0.71, "charge": -0.88, "hydrogen_bonds_accepted": 1, "angle_from_the_leaving_atom": 82}, {"atoms": "Si2–O4", "group": "OH", "length_ang": 1.657, "bond_order": 0.73, "charge": -0.89, "hydrogen_bonds_accepted": 0, "angle_from_the_leaving_atom": 78}, {"atoms": "Si2–F7", "group": "F", "length_ang": 1.673, "bond_order": 0.56, "charge": -0.62, "hydrogen_bonds_accepted": 0, "angle_from_the_leaving_atom": 175}]}, {"point": "the products' complex", "molecules": "SiCH₅O₂F + SiH₄O + 2 H₂O", "free_energy_at_25_C_kJ_per_mol": {"ωB97M-V": 10.7, "PBE0-D3(BJ)": 9.6, "r²SCAN-D4": 5.0, "LC-ωPBE-D3(BJ)": 17.6, "CCSD(T)": 12.0, "ωB97M-V in C-PCM": 16.3}, "energy_without_thermal_terms_by_ωB97M-V_kJ_per_mol": -48.4, "centre": "Si2", "centre's_charge": 1.88, "centre's_neighbours": [{"atoms": "Si2–O5", "group": "OH(Si), which leaves", "length_ang": 3.711, "bond_order": 0, "charge": -0.88, "hydrogen_bonds_accepted": 2}, {"atoms": "Si2–C1", "group": "CH₃", "length_ang": 1.832, "bond_order": 0.83, "charge": -0.94}, {"atoms": "Si2–O3", "group": "OH", "length_ang": 1.633, "bond_order": 0.79, "charge": -0.92, "hydrogen_bonds_accepted": 0}, {"atoms": "Si2–O4", "group": "OH", "length_ang": 1.628, "bond_order": 0.8, "charge": -0.94, "hydrogen_bonds_accepted": 0}, {"atoms": "Si2–F7", "group": "F", "length_ang": 1.645, "bond_order": 0.58, "charge": -0.59, "hydrogen_bonds_accepted": 1}]}], "barrier": {"at_25_C_kJ_per_mol": {"ωB97M-V": 69.6, "PBE0-D3(BJ)": 69.1, "r²SCAN-D4": 56.8, "LC-ωPBE-D3(BJ)": 73.4, "CCSD(T)": 79.6, "ωB97M-V in C-PCM": 81.2}, "range_over_the_methods_kJ_per_mol": 24.4, "that_range_as_percent_of_ωB97M-V's_barrier": 35, "by_ωB97M-V_it_runs": "from the separate reactants to saddle 1", "its_parts_by_ωB97M-V_kJ_per_mol": {"energy_in_a_vacuum": 5.9, "the_continuum": 2.2, "zero_point_energy": 7.3, "thermal_enthalpy": -4.7, "minus_T_times_entropy": 59.0}, "the_same_rise_by_the_structures'_B3LYP-D4_kJ_per_mol": 82.3, "the_same_rise_in_repeats_kJ_per_mol": {"ωB97M-V/def2-QZVPPD": 73.4, "ωB97M-V by Psi4": 69.2}}, "rates": [{"celsius": 25, "barrier_by_ωB97M-V_kJ_per_mol": 69.6, "log10_of_the_rate_per_second_with_1_mol_per_L_of_etchant": {"ωB97M-V": 0.6, "PBE0-D3(BJ)": 0.7, "r²SCAN-D4": 2.8, "LC-ωPBE-D3(BJ)": -0.1, "CCSD(T)": -1.2, "ωB97M-V in C-PCM": -1.4}, "log10_of_the_dilute_rate_constant_from_the_separate_reactants_by_ωB97M-V_L_per_mol_s": 0.6}, {"celsius": 80, "barrier_by_ωB97M-V_kJ_per_mol": 80.7, "log10_of_the_rate_per_second_with_1_mol_per_L_of_etchant": {"ωB97M-V": 0.9, "PBE0-D3(BJ)": 1.0, "r²SCAN-D4": 2.8, "LC-ωPBE-D3(BJ)": 0.4, "CCSD(T)": -0.5, "ωB97M-V in C-PCM": -0.8}}], "net_reaction": {"about": "That bond's reaction with the neutral reagent, between separate molecules in the continuum with no explicit water, each at 1 mol/L but for water, which is pure. Against eight measured equilibria, ωB97M-V's net reactions are 28 kJ/mol (109%) too favourable for the four in which HF replaces a borate's OH, and 6 (47%) off on average for the rest. Against the NBS tables (Wagman et al., J. Phys. Chem. Ref. Data 11, Suppl. 2, 1982), ωB97M-V in SMD hydrates a lone HF 14 kJ/mol (43%) too weakly, and a water 4 kJ/mol (16%) too strongly, which by itself makes the side with HF too high.", "smiles": "C[Si](O)(O)O[SiH3] + F >> C[Si](O)(O)F + O[SiH3]", "free_energy_at_25_C_kJ_per_mol": {"ωB97M-V": -34.7, "PBE0-D3(BJ)": -32.7, "r²SCAN-D4": -36.9, "LC-ωPBE-D3(BJ)": -32.0, "CCSD(T)": -32.4, "ωB97M-V in C-PCM": -31.3}, "energy_without_thermal_terms_by_ωB97M-V_kJ_per_mol": -27.6}, "other_saddles_or_held_points": {"about": "These are the structures' own B3LYP-D4 energies, with no thermal terms, above the reactants' complex. None is on the paths above.", "list": [{"between": ["intermediate 1", "an adduct"], "is_a_saddle": true, "energy_kJ_per_mol": 52.1, "changing_bonds_ang": ["O–H 1.26", "O–H 1.16"]}, {"between": ["the products' complex", "intermediate 1"], "is_a_saddle": true, "energy_kJ_per_mol": 64.9, "changing_bonds_ang": ["Si–O 1.84", "O–H 1.59", "O–H 1.20", "O–H 1.23"]}]}, "starts_in_the_search": 10277, "series": ["Si–OSiH₃, with OH or CH₃ on the centre, in which what changes is the number of CH₃ groups on the centre", "Si(OH)₂R–OSiH₃, in which what changes is the group R on the centre", "Si(CH₃)(OH)₂–OSiH₃ with each etchant"], "structures_ang": {"the separate cluster": ["C -0.397 -0.706 -1.971", "Si 0.187 -0.639 -0.228", "O 1.637 -1.423 -0.179", "O -0.876 -1.294 0.856", "O 0.368 0.902 0.288", "Si 0.000 2.008 1.450", "H -0.552 -1.749 -2.290", "H -1.351 -0.166 -2.078", "H 0.341 -0.245 -2.646", "H 2.095 -1.509 0.671", "H -1.137 -2.221 0.750", "H 0.542 1.575 2.761", "H 0.614 3.298 1.059", "H -1.471 2.168 1.558"], "the reactants' complex": ["C -2.072 0.616 2.477", "Si -0.758 0.438 1.203", "O 0.474 -0.563 1.702", "O -0.183 1.928 0.839", "O -1.315 -0.328 -0.126", "Si -1.440 -0.537 -1.749", "F 1.839 2.131 -0.926", "O 2.472 0.046 -1.914", "O 1.908 -1.910 -0.216", "H -2.883 1.268 2.113", "H -1.662 1.060 3.399", "H -2.502 -0.366 2.729", "H 0.988 -0.318 2.486", "H 0.559 2.015 0.198", "H -0.868 0.630 -2.463", "H -0.711 -1.764 -2.145", "H -2.873 -0.681 -2.099", "H 1.316 -2.574 -0.601", "H 2.100 1.222 -1.362", "H 1.991 -0.107 -2.743", "H 2.236 -0.719 -1.307", "H 1.385 -1.485 0.504"], "saddle 1": ["C -1.090 0.454 -1.215", "Si -0.408 -0.463 0.268", "O -0.961 -2.007 0.642", "O 1.001 0.144 1.019", "O -1.406 0.263 1.497", "Si -2.846 -0.072 2.174", "F 0.794 -1.310 -0.889", "O 2.529 -0.063 -2.213", "O 2.971 1.269 -0.254", "H -1.996 1.030 -0.975", "H -1.322 -0.243 -2.036", "H -0.331 1.157 -1.599", "H -0.551 -2.700 0.104", "H 0.772 0.640 1.820", "H -3.348 1.149 2.859", "H -2.756 -1.156 3.190", "H -3.860 -0.482 1.163", "H 2.243 0.859 0.324", "H 2.126 0.468 -2.921", "H 1.789 -0.616 -1.795", "H 2.825 0.639 -1.316", "H 3.822 1.038 0.155"], "intermediate 1": ["C -1.989 -0.134 -1.266", "Si -0.173 0.312 -1.347", "O 0.351 1.861 -1.753", "O 1.005 -0.920 -1.022", "O -0.097 0.748 0.376", "Si 0.806 1.881 1.140", "F -0.022 -0.164 -3.040", "O -0.903 -1.190 2.053", "O 1.195 -2.208 1.054", "H -2.426 -0.361 -2.248", "H -2.123 -1.016 -0.618", "H -2.561 0.686 -0.803", "H 0.514 1.974 -2.700", "H 1.243 -1.442 -1.803", "H 2.228 1.863 0.710", "H 0.763 1.574 2.595", "H 0.274 3.256 0.952", "H 1.995 -1.948 1.545", "H -0.857 -0.879 2.971", "H -0.750 -0.386 1.484", "H 0.375 -1.881 1.595", "H 1.154 -1.626 0.125"], "saddle 2": ["C -1.753 -0.985 -0.663", "Si -1.160 0.478 0.345", "O -1.524 0.638 1.984", "O -0.203 1.675 -0.425", "O 0.362 -0.371 0.818", "Si 1.096 -0.456 2.285", "F -2.578 1.462 -0.043", "O 1.826 -1.181 -1.135", "O 1.722 1.053 -2.028", "H -1.817 -1.879 -0.021", "H -2.731 -0.824 -1.137", "H -1.020 -1.217 -1.453", "H -2.325 1.153 2.152", "H -0.748 2.389 -0.789", "H 2.420 -1.096 2.063", "H 1.332 0.879 2.890", "H 0.346 -1.295 3.254", "H 0.957 1.379 -1.433", "H 1.357 -1.827 -1.690", "H 1.216 -0.977 -0.340", "H 1.823 -0.089 -1.690", "H 1.403 1.093 -2.946"], "intermediate 2": ["C 0.801 -1.873 0.370", "Si -0.384 -0.689 1.173", "O -2.031 -0.945 1.106", "O 0.156 0.861 1.533", "O -0.751 0.070 -0.675", "Si -2.265 0.441 -1.306", "F -0.234 -1.239 2.775", "O 1.300 0.841 -2.026", "O 2.167 2.151 0.164", "H 1.348 -2.468 1.117", "H 1.532 -1.335 -0.252", "H 0.254 -2.563 -0.292", "H -2.431 -1.260 1.929", "H 0.371 0.975 2.472", "H -3.034 -0.788 -1.589", "H -3.005 1.339 -0.397", "H -1.985 1.149 -2.579", "H 0.065 0.346 -1.227", "H 1.872 0.089 -2.245", "H 1.773 1.333 -1.304", "H 3.009 1.863 0.548", "H 1.471 1.704 0.704"], "saddle 3": ["C 1.577 -1.458 -0.183", "Si 0.777 -0.578 1.233", "O -0.887 -0.649 1.340", "O 1.492 0.777 1.863", "O 0.293 0.977 -0.336", "Si 0.224 2.613 -0.027", "F 1.109 -1.615 2.502", "O -2.491 -1.433 -0.772", "O -0.982 0.072 -2.446", "H 1.940 -2.449 0.130", "H 0.869 -1.590 -1.014", "H 2.431 -0.876 -0.562", "H -1.209 -1.150 2.106", "H 1.823 0.688 2.769", "H 1.586 3.177 0.097", "H -0.462 3.245 -1.182", "H -0.551 2.883 1.205", "H -1.970 -1.145 0.015", "H -3.383 -1.081 -0.629", "H -1.599 -0.532 -1.958", "H -0.161 0.634 -1.167", "H -0.423 -0.510 -2.984"], "the products' complex": ["C -2.483 -2.540 -1.163", "Si -1.462 -1.082 -0.732", "O -0.245 -1.487 0.279", "O -2.370 0.149 -0.175", "O 1.422 0.640 0.847", "Si 2.715 0.639 1.895", "F -0.742 -0.536 -2.107", "O -1.004 1.949 1.279", "O 1.656 1.030 -1.754", "H -2.956 -2.957 -0.260", "H -1.866 -3.326 -1.627", "H -3.279 -2.259 -1.871", "H 0.378 -0.781 0.573", "H -1.924 0.868 0.352", "H 3.376 1.968 1.905", "H 3.704 -0.395 1.502", "H 2.158 0.333 3.230", "H 0.863 0.569 -2.085", "H -0.965 2.834 0.883", "H 1.574 0.844 -0.126", "H -0.094 1.586 1.185", "H 1.542 1.953 -2.030"]}, "run_times": ["search by a learned potential (OrbMol-v2) plus a model of solvation, 3 runs (8 to 22 atoms): 100 to 1,181 s each on 16 vCPUs (AMD EPYC, Intel Xeon).", "convergence of saddles, with the descents to their ends, by B3LYP-D4 in C-PCM water, in PySCF, 7 runs (22 atoms): 314 to 819 s each on 8 vCPUs (AMD EPYC).", "relaxation of the lowest candidates by B3LYP-D4 in C-PCM water, in PySCF, 4 runs (22 atoms): 257 to 327 s each on 8 vCPUs (AMD EPYC).", "vibrations by B3LYP-D4 in C-PCM water, in PySCF, 7 runs (22 atoms): 283 to 773 s each on 16 vCPUs (AMD EPYC, Intel Xeon).", "def2-TZVPD single points in PySCF, in four functionals in SMD water, and in ωB97M-V also in C-PCM and a vacuum, 14 runs (2 to 22 atoms): 11 to 941 s each on 4 vCPUs (AMD EPYC, Intel Xeon).", "relaxation of the lowest candidates by B3LYP-D4 in C-PCM water, in PySCF, 5 runs (2 to 14 atoms): 12 to 193 s each on 4 vCPUs (AMD EPYC).", "vibrations by B3LYP-D4 in C-PCM water, in PySCF, 5 runs (2 to 14 atoms): 7 to 393 s each on 4 vCPUs (AMD EPYC, Intel Xeon).", "search by a learned potential (OrbMol-v2) plus a model of solvation, 3 runs (2 to 10 atoms): 11 to 195 s each on 4 vCPUs (AMD EPYC).", "ωB97M-V/def2-QZVPPD single point in SMD water, in PySCF, 7 runs (22 atoms): 214 to 273 s each on 8 vCPUs (AMD EPYC, Intel Xeon).", "ωB97M-V/def2-QZVPPD single point in SMD water, in PySCF, 2 runs (8 to 14 atoms): 27 to 111 s each on 4 vCPUs (AMD EPYC)."]}